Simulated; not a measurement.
{"formula": "C4H14MgN2O10P2", "space_group": "P2_1", "property": "effective masses", "method": {"name": "r²SCAN+rVV10 without spin–orbit coupling or phonons, as the bare bands' conductivity masses, averaged over each edge's carriers at 300 K", "program": "The DFT code and BoltzTraP2 26.3.1"}, "notes": ["The layers lie in the ab plane.", "A carrier's mass is the harmonic mean over directions.", "The distance to the next band is the least at one k-point, among the states within 0.1 eV of the edge.", "A density-of-states mass gives the effective density of states at 300 K, and can lie under the conductivity mass where a band isn't parabolic.", "Values are capped at 50 mₑ. A heavier mass is only rough, and the interpolation's noise can make it far too light.", "Coordinates of k are in the reciprocal axes of the conventional cell.", "The remaining notes are on the crystal's structure and ground state.", "The gap in r²SCAN+rVV10 is typically 20 to 30% too narrow, by our tests."], "caution": "Some of these results are doubtful; see the notes after them.", "structure": {"cell": {"a": 7.194, "b": 9.052, "c": 8.664, "beta": 94.61}, "sites": [["N", "2a", 0.0123, 0, 0.322], ["N", "2a", 0.4764, 0.8274, 0.2727], ["H", "2a", 0.0597, 0.4339, 0.7606], ["H", "2a", 0.0412, 0.102, 0.2745], ["H", "2a", 0.0731, 0.5132, 0.59], ["H", "2a", 0.1115, 0.151, 0.6082], ["H", "2a", 0.1541, 0.8182, 0.424], ["H", "2a", 0.1898, 0.7946, 0.8781], ["H", "2a", 0.219, 0.8448, 0.1445], ["H", "2a", 0.2638, 0.9906, 0.4647], ["H", "2a", 0.3038, 0.061, 0.8844], ["H", "2a", 0.3335, 0.0142, 0.1869], ["H", "2a", 0.3808, 0.6736, 0.611], ["H", "2a", 0.4495, 0.719, 0.3013], ["H", "2a", 0.438, 0.3808, 0.6435], ["H", "2a", 0.4581, 0.3224, 0.8287], ["Mg", "2a", 0.2461, 0.4215, 0.0491], ["C", "2a", 0.1893, 0.9245, 0.3749], ["C", "2a", 0.2129, 0.3278, 0.3639], ["C", "2a", 0.2994, 0.9071, 0.2345], ["C", "2a", 0.3149, 0.4785, 0.3722], ["P", "2a", 0.1225, 0.118, 0.8589], ["P", "2a", 0.361, 0.7259, 0.8582], ["O", "2a", 0.0035, 0.5368, 0.0415], ["O", "2a", 0.0609, 0.0809, 0.6825], ["O", "2a", 0.1359, 0.2843, 0.8772], ["O", "2a", 0.1635, 0.2795, 0.2308], ["O", "2a", 0.1872, 0.2685, 0.4907], ["O", "2a", 0.3398, 0.5625, 0.8845], ["O", "2a", 0.3541, 0.5306, 0.5053], ["O", "2a", 0.3493, 0.5378, 0.2471], ["O", "2a", 0.3951, 0.7591, 0.6828], ["O", "2a", 0.4893, 0.3051, 0.0424]], "relaxed_in": "r²SCAN+rVV10", "starting_structure": "a measured one from the Crystallography Open Database"}, "values": {"electron_mass_mₑ": 28, "electron_masses_by_direction_mₑ": {"along b": 18, "normal to the bc plane": 26, "along c": "over 50"}, "electron_mass_within_layers_mₑ": 21, "electron_density_of_states_mass_mₑ": 13, "effective_density_of_conduction_states_at_300_K_per_cm3": 1.1e+21, "conduction_bottom_at": "zone-boundary point k = (0, 0, 0.5)", "distance_to_the_next_conduction_band_eV": 0.0, "hole_mass_mₑ": 29, "hole_masses_by_direction_mₑ": {"along b": 18, "at 2° from c": 28, "at 2° from the normal to the bc plane": "over 50"}, "hole_mass_within_layers_mₑ": 30, "hole_density_of_states_mass_mₑ": 12, "effective_density_of_valence_states_at_300_K_per_cm3": 1e+21, "valence_top_at": "zone-boundary point k = (0, 0, 0.5)", "distance_to_the_next_valence_band_eV": 0.0}, "ground_state": {"method": "r²SCAN+rVV10", "program": "dft", "energy_above_hull_meV_per_atom": 142, "magnetic_order": "none"}, "notes_on_the_results": {"notes": ["Electrons, whose edge lies at the zone-boundary point k = (0, 0, 0.5): 17.7 mₑ along b, 26.2 normal to the bc plane and 70 along c, with a harmonic mean of 27.5. Within the layers the mass runs from 17.7 mₑ along b to 26.3 along a, with a harmonic mean of 21.1. Their density-of-states mass, with all bands and valleys, is 12.7 mₑ. At the edge's own wavevector, the next band lies 0.15 eV higher. Among the states within 0.1 eV of the edge, that vertical distance falls to zero.", "Holes, whose edge lies at the zone-boundary point k = (0, 0, 0.5): 17.9 mₑ along b, 27.9 at 2° from c and 93 at 2° from the normal to the bc plane, with a harmonic mean of 29.3. Within the layers the mass runs from 17.9 mₑ along b to 92 along a, with a harmonic mean of 30.0, or 26.4 with the heavier counted as 50. Their density-of-states mass, with all bands and valleys, is 12.0 mₑ. At the edge's own wavevector, the next band lies 0.06 eV lower. Among the states within 0.1 eV of the edge, that vertical distance falls to zero.", "A check of the slopes at some points suggests that the interpolation makes the electrons about 12% too heavy."], "on_the_method": {"known_error": "We have no test on bands as narrow as its electrons' and holes', whose masses depend strongly on the functional, and whose real carriers often hop as small polarons."}}, "run_times": {"this_property": ["r²SCAN+rVV10 single point with band energies, 5 runs (66 atoms, 24 k-points): from 22 s (bands at 19 k-points) to 2.1 min (bands at 320 k-points) on 16 vCPUs (AMD EPYC), summing to 6.5 min.", "BoltzTraP2, band interpolation and Boltzmann transport (66 atoms, 8 bands, 121 irreducible k-points): 7 s on 4 vCPUs (AMD EPYC).", "Together these used 1.8 vCPU-hours."]}}